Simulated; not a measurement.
{"formula": "Ca4AsI5", "space_group": "C2/m", "property": "electric field gradients and quadrupole couplings", "method": {"name": "r²SCAN+rVV10", "program": "dft", "known_error": "In our tests on 74 crystals, 83 quadrupole couplings of various elements lay typically 10% from the measured ones, and within 25% four times in five, though small ones can be far off."}, "notes": ["The gradients are for atoms at rest. Vzz is the tensor's principal value of largest size. A coupling is the size of eQVzz/h, for the isotope's tabulated quadrupole moment Q (Stone, IAEA, INDC(NDS)-0833, 2021). A site's number counts its element's sites in the structure's order.", "Spin–orbit coupling is left out, which can move the gradients at and beside I. In our tests it moved some heavy elements' by next to nothing, and Bi's in Bi₂Se₃ by over half.", "The remaining notes are on the crystal's structure and ground state.", "The gap of a halide in r²SCAN+rVV10 is typically 25 to 35% too narrow, by our tests."], "structure": {"cell": {"a": 19.235, "b": 4.385, "c": 8.723, "beta": 103.72}, "sites": [["Ca", "4i", 0.1551, 0, 0.0865], ["Ca", "4i", 0.4978, 0, 0.7738], ["As", "2a", 0, 0, 0], ["I", "2c", 0, 0, 0.5], ["I", "4i", 0.3302, 0, 0.1672], ["I", "4i", 0.3307, 0, 0.6575]], "relaxed_in": "r²SCAN+rVV10", "starting_structure": "a calculated one from the Alexandria database"}, "values": {"sites": {"Ca1": {"Vzz_1e21_V_per_m2": -0.85, "asymmetry": 0.08, "isotope": "43Ca", "quadrupole_coupling_size_MHz": 0.84, "highest_NQR_line_MHz": 0.18}, "Ca2": {"Vzz_1e21_V_per_m2": 1.47, "asymmetry": 0.63, "isotope": "43Ca", "quadrupole_coupling_size_MHz": 1.45, "highest_NQR_line_MHz": 0.297}, "As": {"Vzz_1e21_V_per_m2": -0.77, "asymmetry": 0.8, "isotope": "75As", "quadrupole_coupling_size_MHz": 5.8, "highest_NQR_line_MHz": 3.19}, "I1": {"Vzz_1e21_V_per_m2": -20.1, "asymmetry": 0.03, "Vzz_axis": "at 88° to its shortest bond (to Ca)", "isotope": "127I", "quadrupole_coupling_size_MHz": 335, "highest_NQR_line_MHz": 100}, "I2": {"Vzz_1e21_V_per_m2": 8.59, "asymmetry": 0.02, "Vzz_axis": "along a (towards a neighbouring Ca)", "isotope": "127I", "quadrupole_coupling_size_MHz": 143, "highest_NQR_line_MHz": 42.9}, "I3": {"Vzz_1e21_V_per_m2": 2.07, "asymmetry": 0.34, "Vzz_axis": "at 50° to its shortest bond (to Ca)", "isotope": "127I", "quadrupole_coupling_size_MHz": 34.4, "highest_NQR_line_MHz": 10.1}}}, "ground_state": {"method": "r²SCAN+rVV10", "program": "dft", "energy_above_hull_meV_per_atom": 8, "magnetic_order": "none"}, "notes_on_the_results": {"notes": ["By Löwdin's projections, I1's p orbital along the axis of Vzz holds 1.90 electrons, and the two across it 1.78 each on average; I2's p orbital along the axis of Vzz holds 1.77 electrons, and the two across it 1.82 each on average; I3's p orbital along the axis of Vzz holds 1.80 electrons, and the two across it 1.81 each on average. These counts move charge from anions to cations, so they compare only between sites with like neighbours, and to about 0.03 electron. In our tests an imbalance of under 0.2 electron followed the gradient poorly."]}, "run_times": {"this_property": ["r²SCAN+rVV10 single point with electric field gradients (10 atoms, 120 k-points): 18 s on 16 vCPUs (Intel Xeon).", "r²SCAN+rVV10 single point (10 atoms, 120 k-points): 17 s on 16 vCPUs (Intel Xeon).", "Together these used 9.3 vCPU-minutes."]}}